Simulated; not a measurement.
{"formula": "InGaP2", "space_group": "P-4m2", "property": "Raman spectrum", "method": {"name": "harmonic modes at Γ, from force constants, Born charges and Raman tensors by perturbation theory in r²SCAN, with Placzek's formula for a powder's areas at 532 nm and 300 K, off resonance", "program": "The DFT code, with our own scripts for the modes, their symmetries and their areas", "known_error": "In our tests on 40 insulators, half of 110 measured Raman lines were met within 1.4%, and nine in ten within 7%; the line of largest area was the one that is measured strongest in 8 of 10 crystals (whose spectra we took from memory), and no efficiency was set against a measured one."}, "notes": ["Strongest means of largest area. Widths aren't calculated, and a narrow line may stand taller.", "The remaining notes are on the crystal's structure and ground state.", "The gap in r²SCAN is typically 20 to 30% too narrow, by our tests."], "caution": "Some of these results are doubtful; see the notes after them.", "values": {"lines_allowed_by_symmetry": 6, "strongest_line_cm-1": 320, "strongest_line_percent_of_area": 36, "strongest_line_efficiency_1e-9_per_cm_per_sr": 630, "total_efficiency_1e-9_per_cm_per_sr": 1800, "lines": [{"frequency_cm-1": 86, "symmetry": "E", "area_percent_of_strongest": 71, "kinetic_energy_and_motion": "Ga 45%, In 38%, P 17%"}, {"frequency_cm-1": 213, "symmetry": "B2", "area_percent_of_strongest": 2, "kinetic_energy_and_motion": "Ga 51%, In 46%"}, {"frequency_cm-1": 320, "symmetry": "E", "area_percent_of_strongest": 100, "kinetic_energy_and_motion": "P 78%; stretches In–P"}, {"frequency_cm-1": 330, "symmetry": "B2", "area_percent_of_strongest": 27, "kinetic_energy_and_motion": "P 72%, Ga 21%; stretches Ga–P and In–P"}, {"frequency_cm-1": 332, "symmetry": "E", "area_percent_of_strongest": 16, "kinetic_energy_and_motion": "P 80%, Ga 18%; stretches Ga–P"}, {"frequency_cm-1": 345, "symmetry": "A1", "area_percent_of_strongest": 64, "kinetic_energy_and_motion": "P 100%; stretches In–P and Ga–P"}], "optical_modes_by_where_symmetry_allows_them": {"Raman": "A1", "Raman and infrared": "2B2 + 3E"}, "mean_electronic_permittivity": 9.66}, "structure": {"cell": {"a": 4.002, "c": 5.718}, "sites": [["In", "1a", 0, 0, 0], ["Ga", "1c", 0.5, 0.5, 0.5], ["P", "2g", 0, 0.5, 0.2714]], "relaxed_in": "r²SCAN", "starting_structure": "an ordered model of a disordered alloy, made by putting other elements into a structure from the Materials Project or the Crystallography Open Database and relaxing it with the learned potential PET-OMat"}, "ground_state": {"method": "r²SCAN", "program": "dft", "energy_above_hull_meV_per_atom": 29, "magnetic_order": "none"}, "notes_on_the_results": {"notes": ["With a least direct gap of only 1.36 eV in r²SCAN, the Raman strengths are rough, and in our test a gap of 1.2 eV gave ZnO the wrong strongest line. They grow fast as a gap narrows, so any error in the gap shows in them, and a laser of 2.33 eV that is near the real gap, or above it, gives other strengths, by resonance.", "Polar modes are given at their transverse frequencies, with only the Raman area that is scattered within about 15 cm⁻¹ of those. Their longitudinal and oblique waves scatter at other frequencies, up to 368 cm⁻¹, and are left out of the lines, the total and the shares.", "A separate calculation of its harmonic spectrum, by frozen waves, found no imaginary mode at its own wavevectors.", "The remaining notes are on the crystal's structure and ground state.", "Another structure of this formula, one from Alexandria in space group I-42d, lies 17 meV per atom below the crystal."]}, "run_times": {"this_property": ["r²SCAN DFPT Γ-point phonons, permittivity and Born charges with their ground state (4 atoms, 256 k-points, 864-point k-mesh for the density and further k-points of its own for the field's response): 58 s on 4 vCPUs (Intel Xeon 6975P-C).", "r²SCAN DFPT Raman tensors and χ⁽²⁾ with their ground state (4 atoms, 144 k-points, 1,690-point k-mesh for the density and further k-points of its own for the field's response): 97 s on 16 vCPUs (AMD EPYC).", "Together these used 30 vCPU-minutes."]}}